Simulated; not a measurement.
{"formula": "AcSF", "space_group": "P4/nmm", "property": "point defect", "of": {"defect": "Ce on Ac's site"}, "method": {"name": "HSE06 supercell at one k-point, with the atoms held where r²SCAN left them after a search in PBEsol, and corrected for its size", "program": "VASP 6.6.1, with our DFT code for the band gap and the permittivities, and pydefect 0.10.1 for the correction", "known_error": "Levels of a 4f shell weren't checked against measurement, but in r²SCAN Eu's lay 1.1 and 2.9 eV nearer the valence band, in two crystals, than an empirical model of spectra puts them."}, "notes": ["Charges from +1 to −1 were calculated, in a supercell of 48 atoms whose images lie 11.0 Å apart. There, at one mean-value k-point, away from Γ, VASP relaxed eleven defect structures with PBEsol, and then, with r²SCAN, the best at each charge that the defect held. A relaxation stops, often at its first step in the second functional, once it is predicted to gain under 4 meV more in the first or 8 meV in the second, and that gain is counted. One that runs out of steps may have up to 50 meV left. The size correction (after Kumagai and Oba) uses a static permittivity of 15.4 to 15.9 by axis.", "Where Ce has a partly filled d or f shell, its levels are less sure, since its structures and spins come from semilocal functionals, and a hybrid too can misplace such a shell. Spin–orbit coupling is left out, though it is strong in the f shell of Ce.", "Only the nearest neighbours are listed, so longer bonds may be left out.", "The remaining notes are on the crystal's structure and ground state.", "The gap in r²SCAN is typically 20 to 30% too narrow, by our tests."], "caution": "Some of these results are doubtful; see the notes after them.", "structure": {"origin_choice": 2, "cell": {"a": 4.218, "c": 7.1}, "sites": [["Ac", "2c", 0.25, 0.25, 0.2299], ["S", "2c", 0.25, 0.25, 0.6566], ["F", "2a", 0.75, 0.25, 0]], "relaxed_in": "r²SCAN", "starting_structure": "a guess, made by putting other elements into another crystal's structure, and relaxing or resizing it with learned potentials"}, "values": {"host_band_gap_eV": 2.92, "stable_charges": [1, 0], "transition_levels": [{"charges": "+1/0", "above_valence_band_eV": 0.1, "below_conduction_band_eV": 2.82}]}, "ground_state": {"method": "r²SCAN", "program": "our DFT code", "energy_above_hull_meV_per_atom": 0, "magnetic_order": "none"}, "notes_on_the_results": {"notes": ["VASP then ran HSE06 on two of the defect's structures and on the perfect cell, with the atoms held. Those are the states that were stable in r²SCAN or might become so, with any other spin that lay lowest in PBEsol but that neither of the two could hold, and the hybrid hasn't tested any other charge. The valence-band top is the perfect cell's highest level, moved by r²SCAN's step from its k-point to the true top, and the gap of 2.9 eV is HSE06's by our DFT code. These values leave out spin–orbit coupling, which narrows the ground state's gap by 0.07 eV.", "As the Fermi level rises through the gap, the defect's charge goes from +1 to 0. (+1/0) lies 0.10 eV above the valence-band top and 2.82 eV below the conduction-band bottom. No negative state was found to be stable in the gap.", "Counting from the valence-band top, the study from r²SCAN's energies, in the same gap, has (+1/0) at 0.91 eV.", "At a charge of +1, it has 4 F at 2.71 Å and 5 S at 2.77 to 2.88 Å, where Ac had 4 F at 2.67 Å and 5 S at 3.03 to 3.09 Å. At a charge of 0, with one unpaired electron and 98% of the atoms' spin on one Ce, it has 4 F at 2.66 Å and 5 S at 2.93 to 3.03 Å, where Ac had 4 F at 2.67 Å and 5 S at 3.03 to 3.09 Å.", "The level (+1/0) lies so near the valence-band top that the charge +1 may not be stable. HSE06 often makes so wide a gap too narrow, by a few tenths of an eV or, in the widest, by over 2 eV, so levels may lie further from one edge or both than is given, and one just inside the true gap may be missed."]}, "run_times": {"this_property": ["Our DFT code, r²SCAN single point (6 atoms, 64 k-points): 4 s on 4 vCPUs (Intel Xeon).", "Our DFT code, HSE06 single point with band energies (6 atoms, 64 k-points, bands at 1 k-point): 24 s on 16 vCPUs (AMD EPYC).", "Our DFT code, r²SCAN single point with band energies (6 atoms, 144 k-points, bands at 4 k-points): 7 s on 4 vCPUs (Intel Xeon).", "Our DFT code, r²SCAN DFPT Γ-point phonons, permittivity and Born charges with their ground state (6 atoms, 128 k-points, 128-point k-mesh for the field's response in a reduced basis, 864-point k-mesh for the sum of the electric susceptibility): 65 s on 16 vCPUs (Intel Xeon).", "pydefect, finite-size charge corrections, 12 runs: 2 to 4 s each on 4 vCPUs, summing to 31 s.", "Its runs, timed or not, include those on the perfect crystal, and the semilocal search for the defect's structures."]}}